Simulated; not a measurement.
{"formula": "RaBiO3", "space_group": "C2/m", "property": "refractive index and optical absorption", "method": {"name": "r²SCAN by independent particles, moved to HSE06's gap, without excitons, local fields, phonons or spin–orbit coupling", "program": "dft", "known_error": "In our tests on 54 crystals with direct gaps over 1.2 eV, it missed the refractive index measured below the gap by 3% on average, while Abbe numbers were about a quarter too high, and absorption near the edge was often only half the measured."}, "notes": ["Coordinates of k are in the reciprocal axes of the conventional cell.", "The remaining notes are on the crystal's structure and ground state.", "Nearly all the compounds of Ra from which the hull is built are copies of like elements' compounds, so a missing competing phase is likelier than usual."], "caution": "Some of these results are doubtful; see the notes after them.", "values": {"refractive_index_at_long_wavelengths": 2.84, "electronic_permittivity": 8.04, "refractive_index_at_589_nm": 1.49, "refractive_index_at_589_nm_by_polarisation": {"at 6° from c": 1.47, "along b": 1.51, "nearly perpendicular to the bc plane": 1.49}, "birefringence_at_long_wavelengths": 0.042, "birefringence_at_589_nm": 0.041, "abbe_number": null, "onset_of_direct_absorption_at_1_per_μm_eV": 1.71, "onset_above_band_gap_eV": 1.25, "onset_of_direct_absorption_at_10_per_μm_eV": 1.71, "direct_absorption_at_589_nm_per_μm": 47, "efficiency_of_an_ideal_solar_cell_0.5_μm_thick_by_direct_absorption_percent": 3.7}, "structure": {"cell": {"a": 10.784, "b": 6.224, "c": 6.249, "beta": 125.35}, "sites": [["Ra", "4i", 0.2497, 0, 0.7484], ["Bi", "2a", 0, 0, 0], ["Bi", "2d", 0, 0.5, 0.5], ["O", "4i", 0.2593, 0, 0.2203], ["O", "8j", 0.0203, 0.2585, 0.2801]], "relaxed_in": "r²SCAN", "starting_structure": "a guess, made by putting other elements into another crystal's structure, with its cell estimated from like compounds, by learned potentials and a fit to DFT's volumes"}, "ground_state": {"method": "r²SCAN", "program": "dft", "energy_above_hull_meV_per_atom": 0, "magnetic_order": "none"}, "notes_on_the_results": {"notes": ["Every transition is moved up by 0.48 eV, which makes the least direct gap 1.71 eV, as in HSE06. The band gap in HSE06 is 0.46 eV, and without phonons nothing is absorbed between the two.", "The transition across r²SCAN's least direct gap, at a point near k = (0.15, 0.19, −0.55), is allowed: its Kane energy 2|p|²/m is 2.77 eV, as a mean over polarisations.", "Up to 9 eV, the mean ε₂, smoothed by 0.1 eV, has peaks of 23 at 1.8 eV, 4.9 at 5.5 eV and 4.3 at 7.8 eV.", "Light of 589 nm lies above the direct gap, so the index there is the real part of a complex one, which we haven't tested and which can change fast with the wavelength. The mean index doesn't rise from 656 nm to 486, where it is 2.68 and 1.47, so it has no Abbe number.", "Sunlight (AM1.5G) offers 66.8 mA/cm² above the band gap of 0.46 eV, of which a film 500 nm thick on a mirror, with no reflection at its front, absorbs 22.2 by direct transitions. With only the radiative loss of a perfect absorber with that gap, a film's efficiency would be 3.7%. With so indirect a gap a real film also absorbs with a phonon's help, as silicon does, and could be far more efficient.", "Spin–orbit coupling, which is left out, narrows the least direct gap by 0.07 eV, and may move the onsets by as much.", "The onsets share the error of HSE06's gap. In our tests on 27 semiconductors to which it gave under 1 eV, HSE06 missed the measured gap by 0.2 eV on average.", "The remaining notes are on the crystal's structure and ground state.", "In r²SCAN, a gap as narrow as this crystal's is often half the real one, or less."]}, "run_times": {"this_property": ["HSE06 single point with band energies (10 atoms, 108 k-points, bands at 9 k-points): 38 s on 16 vCPUs (Intel Xeon).", "r²SCAN single point with independent-particle optics, 2 runs (10 atoms, 192 k-points): 37 s (1 k-point for the optics, 25 empty bands) and 31 min (45 empty bands, k·p interpolation between the k-points) on 4 vCPUs (Intel Xeon).", "Together these used 2.3 vCPU-hours."]}}